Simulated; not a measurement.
{"subject": "Diffusion of one Mo adatom at a close-packed step, with Bi in every second site of its edge, of Mo(110)", "series": ["Mo adatoms at a close-packed step of Mo(110), with a solute in its edge, in which the solute changes"], "substrate": "The cell has Bi₂Mo₇₈ and one adatom, in 10.89 × 11.76 Å at 90°, and is 24.7 Å high. It was cut from the bcc crystal (a = 3.143 Å in r²SCAN+rVV10), with close-packed rows along x, and its lowest 40 atoms are held. The slab is the vicinal (5 4 1) face, whose straight steps have no kinks and lie only four or five rows apart. The added element's arrangement is a chosen model, and wasn't compared with others, such as mixed, clustered or misfitted ones. The clean slab was relaxed in each semilocal method, also from one random shake, which found nothing lower by over 0.02 eV. No other reconstruction was tried, whatever the real face does.", "method": {"r²SCAN+rVV10": "Plane-wave PAW in the DFT code, with a cutoff of 450 eV (the middle of a smooth one), 3 × 3 k-points centred on Γ, Gaussian smearing of 0.15 eV extrapolated to zero, and a dipole correction. Spin is collinear, with a free moment. Each site and saddle is converged to 0.03 eV/Å on DFT's own forces, and each saddle's DFT curvature along its path is negative or nearly zero, unless a doubt says otherwise. Forces had an SCF tolerance of 1e-6 eV an atom, which is looser than the default. Each energy had the default, and the program's search for lower electronic states. In a magnetic slab that search keeps the order of the slab's moments.", "PBEsol": "Converged in the same way at its own lattice constant (-0.4%), with a cutoff of 420 eV. Its points began at r²SCAN+rVV10's, and it had no search of its own for other sites or paths.", "RPBE": "Converged in the same way at its own lattice constant (+1.0%), with a cutoff of 420 eV. Its points began at r²SCAN+rVV10's, and it had no search of its own for other sites or paths.", "search": "The learned potential PET-MAD-S v1.6.0 and then PET-OMAD-S v1.0.0, corrected to this case's 74 r²SCAN+rVV10 points, proposed the structures. From 33 unlike places it found 7 sites and traced 11 paths between sites, and 4 exchanges with one surface atom, of which DFT followed the lowest if it came within about 0.6 eV of the hops. Every energy here is DFT's, but which sites a saddle joins, and the stability of each point in other directions, rest on that corrected potential.", "left_out": "The energies have no zero-point or thermal part, and no spin–orbit coupling. The cell is neutral, and the surface has no defects but those named."}, "known_errors": ["Against 5 measured barriers along steps, r²SCAN+rVV10's median error is 35% (0.27 eV), and against 10 measured Ehrlich–Schwoebel barriers it is 0.15 eV (120% of their mean size), with 0.68 eV the worst. PBEsol's are 39% and 136%, and RPBE's 30% and 98%. Always guessing the median measured value would err by 18% and 0.05 eV (44%), so both miss our marks. It was noticed afterwards that one measured descent probably counts from a trap at the step's brink. Counted so, r²SCAN+rVV10's median error falls to 0.10 eV (85%), which still misses. Real steps have kinks, at which descent can be easier. On flat faces, mostly of metals, r²SCAN+rVV10's barriers have a median error of 26% against 87 measurements, which misses our mark of 20%.", "Against 26 measured adsorption energies of metal atoms, nearly all on metals, r²SCAN+rVV10's median error is 26% (0.53 eV; always guessing the measured median gives 15%), and it binds too strongly in 21. That misses our mark of 10%.", "A harder search from other starts, begun on another potential, was made for 7 random cases of this sort (1 slower one had not ended, and may do worse). It changed none of 27 barriers by over 0.03 eV, and 1 more had a value in only one of the searches. Rearranged structures are only met by chance, and it met one over 0.1 eV below the usual search's lowest in none of those cases.", "In 4 random cases at steps, one more layer with a finer k-mesh and more vacuum changed barriers by a mean of 0.02 eV (4% of their mean size) and at most 0.05 eV, and adsorption energies by a mean of 0.01 eV (1% or less of their mean size) and at most 0.01 eV. It changed one case's Ehrlich–Schwoebel barriers by more, from +0.09 to -0.06 eV by a hop, and from -0.07 to -0.16 by exchange. Wider terraces weren't tried. "], "meanings": "An adsorption energy is from the clean slab and the free atom, and is negative where the atom binds. The terrace's hop runs along the step, between the first and second rows behind the edge's own. A barrier for descending counts from the lowest site at the brink, or from the terrace's if the brink has none. An Ehrlich–Schwoebel barrier is the descent's saddle less that of the terrace's hop. In an exchange the adatom takes the place of an atom of the edge, and pushes it out to the step's foot. Exchange on the terrace and along the foot isn't covered, though on some (100) faces it is the terrace's easier move.", "doubts": ["Some of these results are doubtful; see the notes after them."], "energies_eV": {"barrier for hopping on the terrace": {"r²SCAN+rVV10": 0.574, "PBEsol": 0.579, "RPBE": 0.541}, "barrier for hopping along the step's foot": {"r²SCAN+rVV10": 0.762, "PBEsol": 0.797, "RPBE": 0.721}, "barrier for descending by a hop": {"r²SCAN+rVV10": 2.061, "PBEsol": 2.406, "RPBE": 2.087}, "Ehrlich–Schwoebel barrier, by a hop": {"r²SCAN+rVV10": 2.529, "PBEsol": 2.756, "RPBE": 2.476}, "barrier for descending by exchange": {"r²SCAN+rVV10": 0.416, "PBEsol": 0.422, "RPBE": 0.341}, "Ehrlich–Schwoebel barrier, by exchange": {"r²SCAN+rVV10": 0.885, "PBEsol": 0.771, "RPBE": 0.731}, "energy at the step's foot, from the terrace": {"r²SCAN+rVV10": -0.301, "PBEsol": -0.378, "RPBE": -0.219}, "adsorption energy at the step's foot": {"r²SCAN+rVV10": -5.02, "PBEsol": -6.171, "RPBE": -4.798}, "adsorption energy in the rearranged structure": {"r²SCAN+rVV10": -5.832}}, "agreement_between_methods": ["The barrier for hopping along the step's foot spans 0.076 eV among these 3 methods, or 10% of their mean size.", "The adsorption energy at the step's foot spans 1.373 eV among these 3 methods, or 26% of their mean size.", "Of descent by a hop and descent by exchange, descent by exchange is lower in r²SCAN+rVV10, PBEsol and RPBE.", "They agree on the sign of each energy that more than one of them gives."], "rates_per_second": {"about": "At 25, 100, 250 and 400 °C, for crossing one copy of that saddle from the site that its barrier counts from, by transition-state theory with no tunnelling or recrossing. Every method takes r²SCAN+rVV10's prefactors, which treat the adatom alone, on a held slab, as a quantum harmonic oscillator. The prefactors haven't been checked against measurements, and an error of 0.1 eV in a barrier changes a rate 49-fold at 25 °C and 5.6-fold at 400 °C.", "hopping on the terrace": {"prefactor": "2.0e12, 2.0e12, 2.0e12, 2.0e12 (from vibrations of 1.8, 4.1 and 7.2 THz at the site, and 3.7 and 7.2 THz across the saddle)", "r²SCAN+rVV10": "3.9e2, 3.5e4, 5.8e6, 9.9e7", "PBEsol": "3.2e2, 3.0e4, 5.2e6, 9.1e7", "RPBE": "1.4e3, 9.7e4, 1.2e7, 1.8e8", "fastest_over_slowest": "4.4, 3.3, 2.3, 1.9"}, "hopping along the step's foot": {"prefactor": "1.8e12, 1.8e12, 1.8e12, 1.8e12 (from vibrations of 2.3, 3.2 and 6.6 THz at the site, and 4.0 and 6.7 THz across the saddle)", "r²SCAN+rVV10": "2.4e-1, 9.3e1, 8.3e4, 3.6e6", "PBEsol": "6.2e-2, 3.1e1, 3.8e4, 2.0e6", "RPBE": "1.2e0, 3.3e2, 2.1e5, 7.3e6", "fastest_over_slowest": "19, 11, 5.4, 3.7"}, "descending by a hop": {"prefactor": "1.1e13, 1.1e13, 1.1e13, 1.1e13 (from vibrations of 1.9, 3.1 and 7.0 THz at the site, and 1.6 and 2.4 THz across the saddle)", "r²SCAN+rVV10": "1.6e-22, 1.6e-15, 1.5e-7, 4.0e-3", "PBEsol": "2.4e-28, 3.5e-20, 7.2e-11, 1.0e-5", "RPBE": "5.9e-23, 7.2e-16, 8.5e-8, 2.5e-3", "fastest_over_slowest": "6.8e5, 4.6e4, 2.1e3, 3.8e2"}, "descending by exchange": {"prefactor": "2.0e12, 2.0e12, 2.0e12, 2.0e12 (assumed to be that for hopping on the terrace, so these rates may be tenfold off or more)", "r²SCAN+rVV10": "1.8e5, 4.8e6, 1.9e8, 1.5e9", "PBEsol": "1.5e5, 3.9e6, 1.7e8, 1.4e9", "RPBE": "3.4e6, 4.9e7, 1.0e9, 5.5e9", "fastest_over_slowest": "23, 12, 6, 4"}}, "sites_and_saddles_in_r²SCAN+rVV10": {"terrace site": {"nearest_neighbours_A": "1 Mo at 2.39, 1 Mo at 2.40, 1 Mo at 2.72, 1 Mo at 2.80", "distance_beyond_the_edge's_row_A": -3.72, "height_over_the_edge's_row_A": 1.93, "most_displaced_atom_of_the_slab": "Mo, by 0.14 Å", "adatom's_Bader_charge_e": -0.13, "adatom's_Hirshfeld_moment_muB": 0.0, "cell's_moment_muB": 1.19, "change_in_the_work_function_eV": -0.35, "atoms_around_the_adatom_A": "Mo 0.00 0.00 0.00; Mo 0.87 0.96 -2.01; Mo -0.93 -1.59 -1.53; Mo 1.74 -1.52 -1.44; Mo -1.83 0.95 -1.90; Mo -0.05 -0.73 -3.88"}, "saddle on the terrace": {"energy_over_the_terrace_site_eV": 0.574, "nearest_neighbours_A": "1 Mo at 2.32, 1 Mo at 2.35", "distance_beyond_the_edge's_row_A": -3.68, "height_over_the_edge's_row_A": 1.94, "most_displaced_atom_of_the_slab": "Mo, by 0.12 Å", "adatom's_Bader_charge_e": -0.09, "adatom's_Hirshfeld_moment_muB": 0.0, "cell's_moment_muB": 1.16, "change_in_the_work_function_eV": -0.28, "adatom's_rough_share_of_the_motion_along_the_path": 0.95, "atoms_around_the_adatom_A": "Mo 0.00 0.00 0.00; Mo -0.39 1.04 -2.04; Mo 0.57 -1.66 -1.56; Mo -2.12 -1.47 -1.52; Mo 2.31 0.92 -1.93; Mo -3.11 0.99 -1.98; Mo 3.25 -1.53 -1.56; Mo -1.29 -0.72 -3.88; Mo 1.43 -0.67 -3.88"}, "site at the brink": {"energy_over_the_terrace_site_eV": 1.042, "nearest_neighbours_A": "1 Mo at 2.34, 1 Mo at 2.48, 1 Mo at 2.49", "distance_beyond_the_edge's_row_A": -1.67, "height_over_the_edge's_row_A": 1.89, "most_displaced_atom_of_the_slab": "Mo, by 0.13 Å", "adatom's_Bader_charge_e": -0.04, "adatom's_Hirshfeld_moment_muB": 0.0, "cell's_moment_muB": 1.17, "change_in_the_work_function_eV": -0.31, "atoms_around_the_adatom_A": "Mo 0.00 0.00 0.00; Mo 1.23 0.50 -1.93; Mo -0.37 -1.98 -1.44; Mo -1.60 0.47 -1.85; Bi 2.39 -2.21 -0.83; Mo 0.24 2.98 -2.34; Bi -3.07 -2.25 -0.84; Mo 0.29 -1.24 -3.77"}, "saddle of the descent by a hop": {"energy_over_the_terrace_site_eV": 3.103, "nearest_neighbours_A": "1 Mo at 2.36", "distance_beyond_the_edge's_row_A": 0.94, "height_over_the_edge's_row_A": 2.17, "most_displaced_atom_of_the_slab": "Bi, by 0.08 Å", "adatom's_Bader_charge_e": 0.24, "adatom's_Hirshfeld_moment_muB": 3.56, "cell's_moment_muB": 4.84, "change_in_the_work_function_eV": -0.41, "adatom's_rough_share_of_the_motion_along_the_path": 0.99, "atoms_around_the_adatom_A": "Mo 0.00 0.00 0.00; Mo 0.24 0.55 -2.28; Bi -2.51 0.31 -1.57; Bi 2.97 0.30 -1.56; Mo -0.98 2.96 -2.67; Mo -0.97 -1.24 -3.98"}, "saddle of the descent by exchange": {"energy_over_the_terrace_site_eV": 1.459, "nearest_neighbours_A": "1 Mo at 2.28, 1 Mo at 2.40", "distance_beyond_the_edge's_row_A": -1.0, "height_over_the_edge's_row_A": 1.76, "most_displaced_atom_of_the_slab": "Bi, by 1.06 Å, with its neighbours 1 Mo at 2.87, 1 Mo at 2.94, 2 Mo at 2.97, 1 Mo at 2.99 Å", "adatom's_Bader_charge_e": 0.02, "adatom's_Hirshfeld_moment_muB": 0.08, "cell's_moment_muB": 1.29, "change_in_the_work_function_eV": -0.29, "adatom's_rough_share_of_the_motion_along_the_path": 0.73, "atoms_around_the_adatom_A": "Mo 0.00 0.00 0.00; Mo -0.14 1.22 -1.92; Mo -1.48 -1.26 -1.40; Bi 1.12 -2.55 -0.69; Mo 2.52 1.07 -1.87; Mo -2.90 1.15 -1.86; Mo -1.07 -0.55 -3.78; Mo 1.61 -0.54 -3.70"}, "site at the step's foot": {"energy_over_the_terrace_site_eV": -0.301, "nearest_neighbours_A": "1 Mo at 2.37, 1 Mo at 2.51, 1 Mo at 2.77, 1 Mo at 2.78", "distance_beyond_the_edge's_row_A": 2.67, "height_over_the_edge's_row_A": -0.18, "most_displaced_atom_of_the_slab": "Bi, by 0.15 Å", "adatom's_Bader_charge_e": -0.07, "adatom's_Hirshfeld_moment_muB": 0.01, "cell's_moment_muB": 1.21, "change_in_the_work_function_eV": -0.12, "atoms_around_the_adatom_A": "Mo 0.00 0.00 0.00; Mo 0.68 0.89 -2.09; Mo -1.16 -1.59 -1.55; Mo 1.58 -1.67 -1.55; Mo -0.92 2.61 -0.28; Mo -2.12 0.89 -1.95; Bi 1.86 2.59 0.45; Mo 3.39 0.89 -2.00; Mo -0.29 -0.79 -3.97"}, "saddle along the step's foot": {"energy_over_the_terrace_site_eV": 0.461, "nearest_neighbours_A": "1 Mo at 2.34, 1 Mo at 2.36", "distance_beyond_the_edge's_row_A": 2.77, "height_over_the_edge's_row_A": -0.19, "most_displaced_atom_of_the_slab": "Bi, by 0.39 Å", "adatom's_Bader_charge_e": 0.0, "adatom's_Hirshfeld_moment_muB": 0.0, "cell's_moment_muB": 1.15, "change_in_the_work_function_eV": -0.11, "adatom's_rough_share_of_the_motion_along_the_path": 0.92, "atoms_around_the_adatom_A": "Mo 0.00 0.00 0.00; Mo -0.57 1.04 -2.02; Mo 0.38 -1.65 -1.65; Bi 0.69 2.89 0.59; Mo 2.13 0.99 -1.95; Mo -2.31 -1.47 -1.56; Mo -2.04 2.80 -0.33; Mo 3.09 -1.52 -1.56; Mo -3.30 1.01 -1.97"}, "rearranged structure": {"energy_over_the_terrace_site_eV": -1.113, "nearest_neighbours_A": "1 Mo at 2.52, 1 Mo at 2.57, 1 Mo at 2.65, 1 Mo at 2.67, 1 Mo at 2.73, 1 Bi at 2.93, 1 Mo at 2.99", "distance_beyond_the_edge's_row_A": -0.02, "height_over_the_edge's_row_A": 0.06, "most_displaced_atom_of_the_slab": "Bi, by 2.52 Å, with its neighbours 1 Mo at 2.89, 1 Mo at 2.90, 1 Mo at 2.93, 2 Mo at 3.20, 1 Mo at 3.30 Å", "adatom's_Bader_charge_e": -0.07, "adatom's_Hirshfeld_moment_muB": -0.01, "cell's_moment_muB": 1.02, "change_in_the_work_function_eV": 0.03, "atoms_around_the_adatom_A": "Mo 0.00 0.00 0.00; Mo 0.85 0.74 -2.25; Mo -2.57 -0.02 -0.01; Mo -0.93 -1.83 -1.67; Mo -0.92 2.48 -0.40; Mo 2.73 -0.03 -0.03; Bi 0.92 -2.66 0.81; Mo -1.84 0.73 -2.25; Mo 1.79 2.42 -0.43; Mo 1.83 -1.79 -1.81"}}, "clean_surface": {"work_function_eV": {"r²SCAN+rVV10": 4.42, "PBEsol": 4.4, "RPBE": 4.14}, "largest_Hirshfeld_moment_of_an_atom_muB": {"r²SCAN+rVV10": 0.29, "PBEsol": 0.0, "RPBE": 0.0}}, "free_atom": {"moment_muB": {"r²SCAN+rVV10": 6.0, "PBEsol": 6.0, "RPBE": 6.0}}, "notes_on_the_results": {"doubts": ["The search met a structure in which the atom has gone beneath the surface, or displaced or reacted with its atoms, and which is 0.81 eV lower in r²SCAN+rVV10. So any barriers are those of a metastable adatom, and the barrier to that structure, which wasn't calculated, may be lower.", "The clean slab is magnetic in r²SCAN+rVV10 (up to 0.29 μB on an atom), but not in PBEsol and RPBE. That magnetism may be an error of the functional, which its values then carry."]}, "run_times": ["r²SCAN+rVV10 relaxation of a bulk metal in the DFT code (1 atoms): 9 s on 8 vCPUs (AMD EPYC).", "r²SCAN+rVV10 relaxation of a clean slab (80 atoms): 1,551 s on 16 vCPUs (AMD EPYC).", "search for sites and paths on the learned potential PET-MAD-S v1.6.0 (81 atoms): 993 s on 8 vCPUs (AMD EPYC).", "r²SCAN+rVV10 single points that steer the search in the DFT code, 15 runs (81 atoms): 834 to 3,247 s each on 16 vCPUs (AMD EPYC, Intel Xeon).", "search for sites and paths on the learned potential PET-OMAD-S v1.0.0, corrected to the DFT points so far (81 atoms): 390 s on 16 vCPUs (Intel Xeon).", "search for sites and paths on the learned potential PET-OMAD-S v1.0.0, corrected to the DFT points so far, 5 runs (81 atoms): 232 to 439 s each on 8 vCPUs (AMD EPYC, Intel Xeon).", "r²SCAN+rVV10 points that settle a minimum, and its search for lower states, in the DFT code, 5 runs (81 atoms): 1,132 to 1,427 s each on 16 vCPUs (AMD EPYC).", "r²SCAN+rVV10 points that settle a saddle, and its search for lower states, in the DFT code, 7 runs (81 atoms): 1,389 to 3,721 s each on 16 vCPUs (AMD EPYC, Intel Xeon).", "r²SCAN+rVV10 single point of a clean slab, with the search for lower states, in the DFT code (80 atoms): 2,508 s on 16 vCPUs (AMD EPYC).", "r²SCAN+rVV10 states of a free atom in the DFT code (1 atoms): 25 s on 8 vCPUs (AMD EPYC).", "r²SCAN+rVV10 single points for the adatom's vibrations in the DFT code, 6 runs (81 atoms): 894 to 2,643 s each on 16 vCPUs (AMD EPYC, Intel Xeon, Intel Xeon 6975P-C).", "PBEsol relaxation of a bulk metal in the DFT code (1 atoms): 7 s on 8 vCPUs (AMD EPYC).", "PBEsol relaxation of a clean slab, 2 runs (80 atoms): 223 to 343 s each on 16 vCPUs (AMD EPYC, Intel Xeon).", "PBEsol single point of a clean slab, with the search for lower states, in the DFT code (80 atoms): 563 s on 16 vCPUs (Intel Xeon 6975P-C).", "PBEsol states of a free atom in the DFT code (1 atoms): 10 s on 8 vCPUs (AMD EPYC).", "PBEsol points that settle a saddle, and its search for lower states, in the DFT code, 5 runs (81 atoms): 564 to 4,326 s each on 16 vCPUs (AMD EPYC, Intel Xeon, Intel Xeon Platinum 8488C).", "PBEsol points that settle a minimum, and its search for lower states, in the DFT code, 3 runs (81 atoms): 712 to 988 s each on 16 vCPUs (Intel Xeon, Intel Xeon 6975P-C).", "RPBE relaxation of a bulk metal in the DFT code (1 atoms): 7 s on 8 vCPUs (AMD EPYC).", "RPBE relaxation of a clean slab, 2 runs (80 atoms): 119 to 449 s each on 16 vCPUs (AMD EPYC, Intel Xeon 6975P-C).", "RPBE single point of a clean slab, with the search for lower states, in the DFT code (80 atoms): 1,539 s on 16 vCPUs (Intel Xeon).", "RPBE states of a free atom in the DFT code (1 atoms): 9 s on 8 vCPUs (AMD EPYC).", "RPBE points that settle a saddle, and its search for lower states, in the DFT code, 5 runs (81 atoms): 637 to 3,076 s each on 16 vCPUs (AMD EPYC, Intel Xeon).", "RPBE points that settle a minimum, and its search for lower states, in the DFT code, 3 runs (81 atoms): 1,047 to 2,481 s each on 16 vCPUs (Intel Xeon).", "PBEsol points that settle a minimum, and its search for lower states, in the DFT code (81 atoms): 36 s on one H100.", "RPBE points that settle a minimum, and its search for lower states, in the DFT code (81 atoms): 44 s on one H100."]}